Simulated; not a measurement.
{"title": "A matched pair for the selective deposition of Mo: Mo(CO)₆, with no inhibitor, on H-covered Co and on SiO₂", "precursor": "Mo(CO)₆ [hexacarbonylmolybdenum]", "co-reactant": "H₂ [hydrogen]", "series": ["Selective deposition: Mo(CO)₆ [hexacarbonylmolybdenum], with no inhibitor, on two surfaces. The first is each member in turn, and the second is amorphous SiO₂ with 4.1 OH per nm²", "Selective deposition: each precursor, with no inhibitor, on two surfaces. The first is Co(0001), with a full layer of H in fcc hollows, and the second is amorphous SiO₂ with 4.1 OH per nm²"], "method": "Plane-wave PAW DFT, on periodic slabs. Learned potentials quenched any glass and proposed the poses and paths, and r²SCAN+rVV10 refined the lowest, so it gives the structures, bond lengths and charges. The other functionals' energies are single points on those structures, with hybrids only where the slab has a gap. A lower pose or path may exist, and only a few sorts of first reaction were searched.", "known_errors": "Such calculations failed our test of whether they predict a measured selectivity. A kinetic rule, which we fixed beforehand, turned their energies into a call of growth on one surface, on the other, or with no selectivity. It was right for 22 of 50 published cases (44%), where always saying “no selectivity” is right for 25. Of the 25 selective cases it got 6 and had 3 backwards, and it called 9 of the other 25 selective. Where all the functionals agreed it was right for 19 of 38. On 24 further cases it got 11, as does that same guess. This tests the slabs, the energies and that rule together, and says nothing of any one energy's accuracy. The simpler comparisons of rates that are given here weren't tested themselves, and neither they nor the methods' agreement should be read as a forecast of whether or where a film grows. Each surface is one small, ideal patch, which is taken to stay as it is. A rate is that of the most reactive site that was found, however scarce, so a face with few such sites can seem as reactive as one with many. Steps, grain boundaries, dirt, later reactions, the precursor's decomposition in the gas and the growth of nuclei are left out, so a ratio of first steps' rates isn't a film's selectivity. This method's transition states missed our check against measurements: r²SCAN+rVV10 put 18 of 19, mostly of small molecules on silicon and metals, lower against the gas than experiments do, and was off by 0.38 eV on average (76% of their mean size, or 3.7 decades in a rate at 250 °C), and rev-vdW-DF2 by 0.30 eV (59%). A second check judged r²SCAN+rVV10's mean errors by pass marks that we fixed beforehand. Its measurements are mostly of small molecules, and its desorptions mostly of weakly bound ones, near 200 K. The 55 free-energy barriers to desorption from metals were 22% off, mostly too high, which passes, but is no better than guessing one value for all (rev-vdW-DF2 was 30% off, mostly too low, and misses). Without Au and Ag r²SCAN+rVV10's error is 32%, which would miss. The 31 on bare oxides and graphite were 18% off, which passes (rev-vdW-DF2 was 29% off, and misses). The 20 prefactors of desorption were 1.5 decades off, mostly too high, which only just passes, but is no better than guessing one value for all. The 16 free-energy barriers to a first reaction on metals were 26% off, mostly too low, which misses (rev-vdW-DF2 was 26% off, mostly too low, and misses). The 14 free-energy barriers to a layer's decomposition on metals were 51% off, mostly too high, which misses, and is no better than guessing one value for all (rev-vdW-DF2 was 50% off, and misses). The worst was four times too high, in a perfect layer that left its fragments no free site, and 3 more layers gave no value. The 10 chances that a precursor reacts at a collision were 4.2 decades off, too high in 8, which misses, and is no better than guessing one value for all (rev-vdW-DF2 was 4.0 decades off, too high in 8, and misses). About half of those references are our estimates from the dose that saturates a face, whereas the calculation is for its best site. The 12 chances that H₂ or CH₄ reacts at a collision with a metal were 1.6 decades off, too high in 12, which passes (rev-vdW-DF2 was 1.0 decades off, too high in 10, and passes). The 43 full layers' densities were 27% off, which misses. On metals the outcome was right for 42 of 43 molecules that react on heating, and 18 of 27 that leave whole, which misses. Another 5 of its slowest cases hadn't ended. No rate was checked for a precursor of Mo, Ru or Hf, on a native oxide, or for any precursor on a layer. The SiO₂ slab isn't in its lowest form. The values here count from the slab as it was prepared, unless they say otherwise.", "definitions": "Energies are electronic ones, in eV, with no zero-point term. A binding energy, a top and a reaction energy count from the surface and the molecule apart, and are negative where they lie lower. A reaction's top is its highest saddle, or what stands in for one, and its products may lie higher still. Its barrier is that top above the whole molecule's bound state, as it's given. No barrier was searched between that state and the gas or a path's start, so the desorption barrier is taken as the binding's size. A reaction's values are those of the site where its path was followed, and its product may lie lower at another. A table of the fastest reaction's rates takes each method's own fastest at each temperature. A star marks what is bound to the surface, and ·H a molecule or ligand that has taken up a hydrogen.", "rates": {"about": "Rates are by transition-state theory, from each named method's energies on r²SCAN+rVV10's structures, with a value for each temperature. The spread is the range of the methods' logarithms. rev-vdW-DF2 and optB88-vdW are close kin, so their agreement shows little. Gases are ideal, with their translation, rigid rotation, symmetry number and spin. Calculated vibrations are r²SCAN+rVV10's harmonic ones, of the whole molecule and of the surface's light atoms that it engages. A small imaginary one counts as real, and any under 50 cm⁻¹ is raised to that. Every site is taken to cover 0.2 nm², to match the calculated one, to ignore its neighbours and to trap each molecule that strikes it while it's empty. Desorption follows from that by detailed balance. “At once” marks a constant over kT/h, about 10¹³ s⁻¹, where this theory fails and no spread is given. A reaction's rate is how fast an unreacted site is converted for good, if that were its only reaction. A product can fall back until its by-product leaves, or until a further step uses it up, which is assumed to take a second. Only the time that a site spends unreacted is counted, so a rate can exceed that step's. An H atom that splits off an arriving molecule on a metal is assumed not to return. The rate includes the wait for a molecule, so it can't exceed the collisions, and methods that all reach that limit may still differ on the barrier. Tunnelling, other conformers and a weakly bound molecule's free gliding are left out, so the spread isn't the whole error. These are single steps on an ideal face, and not rates of growth.", "celsius": [150, 250, 350], "pressures_Pa": {"precursor": 10, "co-reactant": 100}}, "surfaces": {"H-covered Co": {"is": "Co(0001), with a full layer of H in fcc hollows", "work_function_eV": {"r²SCAN+rVV10": 4.83}}, "SiO₂": {"is": "amorphous SiO₂ with 4.1 OH per nm²", "note": "This is one patch of 1.5 nm² of one glass, whose sites differ from each other and from other patches'. It has strained small rings, and hollows about 5 Å deep.", "slab's_band_edges_from_the_vacuum_eV": {"r²SCAN+rVV10": {"highest_filled": -8.15, "lowest_empty": -1.93}, "HSE06-D3(BJ)": {"highest_filled": -9.09, "lowest_empty": -1.75}}}}, "precursor_on_the_clean_surfaces": {"H-covered Co": {"cell": "0.84 nm², 80 atoms before the gas, 3×3 k-points and 540 eV", "doubts": ["A ligand's leaving with one of the face's H wasn't among the sorts that were searched, and its top might be lower."], "whole_molecule": {"held_by": "no bond or hydrogen bond, going by distances", "shortest_distances_Å": {"its O to the face's Co": 3.47}, "bader_charge_of_the_bound_molecule_e": -0.04, "binding_energy_eV": {"r²SCAN+rVV10": -0.46, "rev-vdW-DF2": -0.35, "optB88-vdW": -0.52, "spread": "0.17 eV (37%)"}, "vibrations": "calculated", "desorption": {"log10_rate_constant_per_second": {"r²SCAN+rVV10": [12.3, "at once", "at once"], "rev-vdW-DF2": ["at once", "at once", "at once"], "optB88-vdW": [11.5, 12.5, 13.1]}}}, "fastest_reaction_by_r²SCAN+rVV10_at_250_C": {"equation": "Mo(CO)₆ → Mo(CO)₅* + CO*", "doubts": ["Some of these results are doubtful; see the notes after them."], "sort": "scission of its Mo–CO bond", "lengths_at_its_top_Å": {"Mo–C, parting": 2.22}, "bader_charge_of_the_gas's_atoms_at_its_end_e": -0.13, "barrier_eV": {"r²SCAN+rVV10": 1.15, "rev-vdW-DF2": 1.3, "optB88-vdW": 1.23, "spread": "0.15 eV (13%)"}, "top_eV": {"r²SCAN+rVV10": 0.69, "rev-vdW-DF2": 0.95, "optB88-vdW": 0.71, "spread": "0.26 eV (38%)"}, "reaction_energy_eV": {"r²SCAN+rVV10": -0.24, "rev-vdW-DF2": 0.17, "optB88-vdW": -0.03, "spread": "0.41 eV (171%)"}, "vibrations": "calculated", "log10_prefactor_per_second_at_250_C": 12.0, "notes_on_the_results": {"doubts": ["By r²SCAN+rVV10 at 250 °C its product mostly falls back, so its rate rests on the assumed further step, and would be higher if that is quicker, as when its parts move apart on the metal or one of them desorbs."]}}}, "SiO₂": {"cell": "1.45 nm², 101 atoms before the gas, 1×1 k-points and 540 eV", "whole_molecule": {"held_by": "2 hydrogen bonds between its O and the face's H", "shortest_distances_Å": {"its O to the face's H": 1.9}, "bader_charge_of_the_bound_molecule_e": 0.0, "binding_energy_eV": {"r²SCAN+rVV10": -0.76, "rev-vdW-DF2": -0.64, "optB88-vdW": -0.95, "HSE06-D3(BJ)": -0.89, "ωB97M-V": -0.78, "spread": "0.31 eV (41%)"}, "vibrations": "calculated", "desorption": {"log10_prefactor_per_second_at_250_C": 17.6, "log10_rate_constant_per_second": {"r²SCAN+rVV10": [9.9, 11.4, 12.3], "rev-vdW-DF2": [11.3, 12.5, "at once"], "optB88-vdW": [7.5, 9.5, 10.8], "HSE06-D3(BJ)": [8.3, 10.1, 11.3], "ωB97M-V": [9.6, 11.1, 12.2], "spread": [3.8, 3.0, null]}}}, "fastest_reaction_by_r²SCAN+rVV10_at_250_C": {"equation": "Mo(CO)₆ → Mo(CO)₅* + CO", "sort": "loss of its CO to the gas", "lengths_at_its_top_Å": {"Mo–C, parting": 3.02, "Mo–O, forming": 2.88}, "barrier_eV": {"r²SCAN+rVV10": 1.13, "rev-vdW-DF2": 1.16, "optB88-vdW": 1.09, "HSE06-D3(BJ)": 1.14, "ωB97M-V": 0.99, "spread": "0.17 eV (15%)"}, "top_eV": {"r²SCAN+rVV10": 0.37, "rev-vdW-DF2": 0.52, "optB88-vdW": 0.14, "HSE06-D3(BJ)": 0.25, "ωB97M-V": 0.22, "spread": "0.38 eV (103%)"}, "reaction_energy_with_the_by_product_in_the_gas_eV": {"r²SCAN+rVV10": 0.25, "rev-vdW-DF2": 0.41, "optB88-vdW": 0.06, "HSE06-D3(BJ)": 0.16, "ωB97M-V": 0.05, "spread": "0.36 eV (144%)"}, "desorption_barrier_of_the_by_product_eV": {"r²SCAN+rVV10": 0.11, "rev-vdW-DF2": 0.09, "optB88-vdW": 0.14, "HSE06-D3(BJ)": 0.12, "ωB97M-V": 0.11, "spread": "0.05 eV (45%)"}, "vibrations": "calculated", "log10_prefactor_per_second_at_250_C": 13.3}}}, "co_reactant_on_the_clean_surface": {"H-covered Co": {"cell": "0.84 nm², 80 atoms before the gas, 3×3 k-points and 510 eV", "whole_molecule": {"held_by": "no bond or hydrogen bond, going by distances", "shortest_distances_Å": {"its H to the face's Co": 3.31}, "bader_charge_of_the_bound_molecule_e": -0.01, "binding_energy_eV": {"r²SCAN+rVV10": -0.04, "rev-vdW-DF2": -0.05, "optB88-vdW": -0.06, "spread": "0.02 eV"}, "vibrations": "calculated", "desorption": {"log10_prefactor_per_second_at_250_C": 11.3, "log10_rate_constant_per_second": {"r²SCAN+rVV10": [11.8, 11.7, 11.6], "rev-vdW-DF2": [11.8, 11.7, 11.6], "optB88-vdW": [11.6, 11.5, 11.5], "spread": [0.2, 0.2, 0.1]}}}, "fastest_reaction_by_r²SCAN+rVV10_at_250_C": {"equation": "H₂ → H* + H*", "doubts": ["Some of these results are doubtful; see the notes after them."], "sort": "scission of its H–H bond", "lengths_at_its_top_Å": {"H–H, parting": 1.48}, "bader_charge_of_the_gas's_atoms_at_its_end_e": -0.21, "barrier_eV": {"r²SCAN+rVV10": 1.22, "rev-vdW-DF2": 1.39, "optB88-vdW": 1.5, "spread": "0.28 eV (23%)"}, "top_eV": {"r²SCAN+rVV10": 1.17, "rev-vdW-DF2": 1.34, "optB88-vdW": 1.44, "spread": "0.27 eV (23%)"}, "reaction_energy_eV": {"r²SCAN+rVV10": 1.11, "rev-vdW-DF2": 1.27, "optB88-vdW": 1.37, "spread": "0.26 eV (23%)"}, "vibrations": "calculated", "log10_prefactor_per_second_at_250_C": 9.1, "notes_on_the_results": {"doubts": ["By r²SCAN+rVV10 at 250 °C its H could return within a second, so its rate holds only if that H is carried off."]}}, "log10_rate_of_the_fastest_reaction_per_site_per_second": {"r²SCAN+rVV10": [-10.6, -7.9, -6.1], "rev-vdW-DF2": [-12.6, -9.5, -7.4], "optB88-vdW": [-13.7, -10.4, -8.2], "spread": [3.1, 2.5, 2.1]}}}, "co_reactant_on_what_the_precursor_leaves_at_250_C": {"SiO₂": {"the_fragment": "It's the product of Mo(CO)₆ → Mo(CO)₅* + CO. The fragment is taken as given. By r²SCAN+rVV10 at 250 °C and 10 Pa it forms at 10^-4.7 s⁻¹ for each site. An atom that is called the face's may be the fragment's.", "cell": "1.45 nm², 112 atoms before the gas, 1×1 k-points and 540 eV", "doubts": ["Some of these results are doubtful; see the notes after them."], "whole_molecule": {"held_by": "no bond or hydrogen bond, going by distances", "shortest_distances_Å": {"its H to the face's Si": 3.43}, "bader_charge_of_the_bound_molecule_e": 0.0, "binding_energy_eV": {"r²SCAN+rVV10": -0.07, "rev-vdW-DF2": -0.12, "optB88-vdW": -0.1, "HSE06-D3(BJ)": -0.1, "ωB97M-V": -0.05, "spread": "0.07 eV"}, "vibrations": "calculated", "desorption": {"log10_prefactor_per_second_at_250_C": 11.3, "log10_rate_constant_per_second": {"r²SCAN+rVV10": [11.5, 11.5, 11.5], "rev-vdW-DF2": [10.9, 11.0, 11.0], "optB88-vdW": [11.2, 11.2, 11.2], "HSE06-D3(BJ)": [11.1, 11.2, 11.2], "ωB97M-V": [11.7, 11.7, 11.6], "spread": [0.8, 0.7, 0.6]}}}, "fastest_reaction_by_r²SCAN+rVV10_at_250_C": {"equation": "Mo(CO)₅* + H₂ → Mo(CO)₅(H₂), which leaves the face", "sort": "displacement of the whole fragment from the face", "lengths_at_its_top_Å": {"Mo–O, parting": 3.05, "Mo–H, forming": 2.65}, "barrier_eV": {"r²SCAN+rVV10": 0.42, "rev-vdW-DF2": 0.44, "optB88-vdW": 0.45, "HSE06-D3(BJ)": 0.39, "ωB97M-V": 0.41, "spread": "0.06 eV (14%)"}, "top_eV": {"r²SCAN+rVV10": 0.35, "rev-vdW-DF2": 0.31, "optB88-vdW": 0.36, "HSE06-D3(BJ)": 0.29, "ωB97M-V": 0.36, "spread": "0.07 eV (20%)"}, "reaction_energy_with_the_by_product_in_the_gas_eV": {"r²SCAN+rVV10": 0.83, "rev-vdW-DF2": 0.69, "optB88-vdW": 1.06, "HSE06-D3(BJ)": 0.88, "ωB97M-V": 0.79, "spread": "0.37 eV (45%)"}, "desorption_barrier_of_the_by_product_eV": {"r²SCAN+rVV10": 0.82, "rev-vdW-DF2": 0.72, "optB88-vdW": 0.97, "HSE06-D3(BJ)": 0.97, "ωB97M-V": 0.81, "spread": "0.25 eV (30%)"}, "vibrations": "calculated", "log10_prefactor_per_second_at_250_C": 10.7}, "log10_rate_of_the_fastest_reaction_per_site_per_second": {"r²SCAN+rVV10": [0.0, 1.2, 1.9], "rev-vdW-DF2": [0.7, 1.6, 2.2], "optB88-vdW": [-2.5, -0.1, 1.4], "HSE06-D3(BJ)": [-0.3, 1.5, 2.3], "ωB97M-V": [0.1, 1.2, 1.9], "spread": [3.2, 1.7, 0.9]}, "other_reactions": [{"equation": "Mo(CO)₅* + H₂ → Mo(CO)₄(H₂)* + CO", "doubts": ["Some of these results are doubtful; see the notes after them."], "r²SCAN+rVV10": {"top_eV": 1.08, "reaction_energy_with_the_by_product_in_the_gas_eV": 0.98}, "notes_on_the_results": {"doubts": ["Its saddle is DFT's version of a proposed path's top, and wasn't joined to the reactants and the product, so a higher one may lie on the way."]}}], "notes_on_the_results": {"doubts": ["D3's coefficients for Mo switch near these structures, by a step of about 0.08 eV for each such atom, so HSE06-D3(BJ)'s values are less sure."]}}}, "comparison": {"about": "These are calculated steps on ideal slabs, and no forecast of whether or where a film grows, even where the methods agree. A rule that we built on such steps called 22 of 50 published cases of selective deposition rightly (44%), where always saying “no selectivity” gets 25. What follows comes from the same states as the rates above. The precursor's uptake is how often an empty site gains it for at least a second. Where the bound molecule stays that long, every collision is assumed to count, less any that a calculated saddle before that state turns back. Otherwise it's the collisions times the chance of its likeliest reaction that leaves its central atom there. It has a range where a product can fall back or carry that atom off, or where the whole molecule, if it ignored its neighbours, would fill most sites but leaves within a second, as the further step that uses that state up takes a second or no time. Where r²SCAN+rVV10 has a by-product leave within that second, its calculated exit is the further step, and gives no range.", "log10_of_the_precursor's_uptake_on_H-covered Co_over_that_on_SiO₂": {"r²SCAN+rVV10": ["-6.0 to -4.1", "-7.4 to -3.4", "-8.3 to -2.8"], "rev-vdW-DF2": ["-9.1 to -5.4", "-9.9 to -4.4", "-10.5 to -3.7"], "optB88-vdW": ["-11.3 to -7.1", "-11.7 to -5.8", "-11.9 to -4.9"], "spread": [5.3, 4.3, 3.6]}, "at_250_C": "By r²SCAN+rVV10, on H-covered Co the precursor is taken up by reacting (Mo(CO)₆ → Mo(CO)₅* + CO*), at under 10^-10 s⁻¹, or at about 10^-8 s⁻¹ if that product, which can fall back, is used up at once. On H-covered Co every H is taken to stay, but some may leave as H₂ at this temperature, and the uptake at the freed atoms, which is left out, could be far faster and so overturn any lead of the other face's. On SiO₂ the precursor is taken up by reacting (Mo(CO)₆ → Mo(CO)₅* + CO), at about 10^-5 s⁻¹. Its calculated uptake is at least tenfold faster on SiO₂ by all 3 methods. It's under 10^-4 s⁻¹ on both by r²SCAN+rVV10 and rev-vdW-DF2."}, "run_times": {"about": "Measured hours of all the calculations that this pair draws on, most of which other records share. A card is a GPU.", "programs": ["dft", "dft", "PET-MAD-S 1.6.0", "PET-OMat-S 1.0.0", "simple-dftd3 1.7"], "r²SCAN+rVV10": {"core_hours": 670.33}, "rev-vdW-DF2": {"core_hours": 20.66}, "optB88-vdW": {"core_hours": 20.91}, "HSE06-D3(BJ)": {"core_hours": 7.72, "card_hours": 0.04}, "ωB97M-V": {"core_hours": 40.62, "card_hours": 0.08}, "searches, and other runs": {"core_hours": 138.46, "card_hours": 0.1}}}